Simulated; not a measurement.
{"formula": "CaCe2Br6", "space_group": "C2/m", "property": "relaxed structure and formation energy", "method": {"name": "r²SCAN+rVV10", "program": "dft", "known_error": "On layered crystals in our tests, it missed measured formation enthalpies by 0.08 eV per atom and volumes by 1.9% on average. Its competing phases and elements may have used any of our builds. Put on one zero, their energies agreed within 0.13 meV per atom in nine of ten, but about one magnetic run in fifty ended in another state."}, "notes": ["A learned potential took the relaxation's first steps, and DFT finished it. No distortion of lower symmetry was looked for, except any that an order of spins or orbitals brings, so the crystal may be unstable against one.", "The hull is built from a list of measured and predicted phases of these elements, in the same method. Most of those were relaxed by a learned potential and then loosely by DFT, which in a few left the potential's cell as it was.", "A label such as Br1 counts that element's sites, in the structure's order.", "The formation energy is relative to fcc Ca, fcc Ce and solid Br₂.", "Our list of phases has no other structure of this formula, so none was compared.", "r²SCAN leaves the 4f electron of trivalent Ce at the Fermi level, which can make an insulator a metal. A partly filled 4f shell has several states in r²SCAN, and a calculation can end in one that is up to 0.1 eV per atom above the lowest.", "Beside the open 4f shell of trivalent Ce, Eu or Yb, the gap in r²SCAN+rVV10 usually opens at the 4f levels, and was 4 to 8 times too narrow in our tests on five oxides.", "r²SCAN+rVV10 can choose the wrong magnetic order, or give one to a crystal that really has none.", "The moment on Ce is the spin alone, without the orbital moment, which opposes the spin and is usually larger."], "caution": "Some of these results are doubtful; see the notes after them.", "values": {"formation_energy_eV_per_atom": -2.052, "energy_above_hull_meV_per_atom": 31, "cohesive_energy_eV_per_atom": 4.25, "band_gap_eV": 0.47, "gap_is_direct": false, "least_direct_gap_eV": 0.55, "density_g_per_cm3": 4.46, "volume_Å3_per_atom": 33.09, "magnetic_order": "ferromagnetic", "kind_of_order_is_decided_in_this_method": false, "net_moment_μB_per_formula_unit": 4.0, "dimensions_of_bonding": 2, "is_polar": false, "nearest_neighbours_Å": {"Ca–Br": 2.88, "Ce–Br": 3.02}, "neighbours": {"Ca": "6 Br (4 at 2.88 and 2 at 2.90 Å) [CaBr₆ octahedron, angles 87 to 93°]", "Ce": "6 Br (3 at 3.02, 2 at 3.04 and 1 at 3.08 Å) and 2 Ce at 3.72 Å [CeBr₆ octahedron, angles 81 to 104°]", "Br1": "1 Ca at 2.90 Å and 2 Ce at 3.04 Å", "Br2": "3 Ce at 3.02 Å", "Br3": "2 Ca at 2.88 Å and 1 Ce at 3.08 Å"}, "lowest_mixture_of_other_formulas": [{"formula": "Ce2Br5", "space_group": "P2_1/m", "share_of_atoms": 0.622, "formation_energy_eV_per_atom": -2.117, "structure_is_from": "the Materials Project"}, {"formula": "CaBr2", "space_group": "R-3m", "share_of_atoms": 0.333, "formation_energy_eV_per_atom": -2.298, "structure_is_from": "Alexandria"}, {"formula": "Ce", "share_of_atoms": 0.044}], "energy_above_that_mixture_meV_per_atom": 31}, "structure": {"cell": {"a": 15.195, "b": 4.108, "c": 9.813, "beta": 103.46}, "sites": [["Ca", "2a", 0, 0, 0], ["Ce", "4i", 0.3212, 0, 0.6417], ["Br", "4i", 0.0274, 0, 0.3027], ["Br", "4i", 0.3199, 0, 0.333], ["Br", "4i", 0.3634, 0, 0.9639]], "relaxed_in": "r²SCAN+rVV10", "before_relaxation": {"source": "a calculated one from the Alexandria database", "space_group": "C2/m", "cell": {"a": 16.097, "b": 4.162, "c": 10.386, "beta": 107.99}, "sites": [["Ca", "2a", 0, 0, 0], ["Ce", "4i", 0.3183, 0, 0.6404], ["Br", "4i", 0.0354, 0, 0.294], ["Br", "4i", 0.3151, 0, 0.3497], ["Br", "4i", 0.368, 0, 0.9546]]}}, "notes_on_the_results": {"notes": ["Through its 6 Br, Ca shares edges with 2 Ca and 4 Ce. Through its 6 Br, Ce shares edges with 2 Ca and 4 Ce.", "The strongest bonds, judged by their lengths, form layers, and the shortest contact between those is Br–Br at 3.83 Å.", "The CaBr₂ in the mixture lies 7 meV per atom below a measured form, which is in space group Pnnm (COD 4031227).", "The magnetic order is undecided, since the states that were compared may fill their orbitals differently.", "The band gap is indirect, from the zone-boundary point k = (1, 0, −0.5) to a point near k = (0.94, 0.31, −0.46). Both edges of the gap belong to the majority spin. The least direct gap within one spin lies at a point near k = (0.84, 0, 0.26). Here k is in the reciprocal axes of the conventional cell."]}, "run_times": {"relaxation_and_ground_state": ["The learned potential PET-MAD, first guess at the structure, which DFT may not use (9 atoms): 10 s on 4 vCPUs (AMD EPYC).", "r²SCAN+rVV10 single point, 5 runs (9 atoms, spin-polarised): from 83 s (48 k-points, light settings) to 4.0 min (36 k-points) on 4 vCPUs (Intel Xeon), summing to 15 min.", "r²SCAN+rVV10 single point, 11 runs (spin-polarised): from 36 s (18 atoms, 24 k-points, light settings) to 6.2 min (18 atoms, 80 k-points) on 16 vCPUs (Intel Xeon), summing to 29 min.", "r²SCAN+rVV10 relaxation, with its SCF unconverged (9 atoms, 60 k-points, spin-polarised): 1.9 min on 16 vCPUs (Intel Xeon).", "r²SCAN+rVV10 relaxation, 6 runs (spin-polarised): from 2.9 min (9 atoms, 120 k-points, 2 steps) to 13 min (18 atoms, 40 k-points, 7 steps) on 16 vCPUs (Intel Xeon), summing to 42 min.", "r²SCAN+rVV10 relaxation (18 atoms, 80 k-points, spin-polarised, 5 steps): 14 min on 32 vCPUs (Intel Xeon).", "r²SCAN+rVV10 single point (9 atoms, 48 k-points, light settings): 10 s on 4 vCPUs (Intel Xeon).", "r²SCAN+rVV10 single point, 5 runs (18 atoms, spin-polarised, light settings): from 16 s (24 k-points) to 25 s (30 k-points) on 16 vCPUs (Intel Xeon), summing to 95 s.", "r²SCAN+rVV10 single point with band energies, 3 runs (9 atoms, 120 k-points, spin-polarised): from 3.1 min (bands at 141 k-points) to 3.1 min (bands at 60 k-points) on 16 vCPUs (Intel Xeon), summing to 9.3 min.", "Together these used 31 vCPU-hours."]}}